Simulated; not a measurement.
{"formula": "C7H6CoN4", "space_group": "C2/c", "property": "refractive index and optical absorption", "method": {"name": "r²SCAN+rVV10 by independent particles, moved to HSE06's gap, without excitons, local fields, phonons or spin–orbit coupling", "program": "dft", "known_error": "We have no test on magnets, and in our tests on 54 other crystals with direct gaps over 1.2 eV, it missed the refractive index measured below the gap by 3% on average."}, "notes": ["In a magnet one shift for all transitions is crude, and those within an ion's own shell, which colour many such crystals, are missing. Local fields would lower the index and the absorption most for light polarised perpendicular to its layers. In our tests on four layered semiconductors, that index less the one within the layers was 0.2 to 0.6 too high, so a large birefringence may be half the real one, and a small one many times too small or of the wrong sign.", "HSE06 can open a false gap in a magnetic chalcogenide, pnictide or intermetallic compound of V, Cr, Fe, Co or Ni that is really a metal, or make a real gap far too wide: in one of our tests three times the measured one.", "The onsets share the error of HSE06's gap. In our tests on 44 magnetic insulators of 3d metals, HSE06 missed the measured gap, mostly an edge of absorption, by 0.7 eV on average, and was usually too wide.", "Coordinates of k are in the reciprocal axes of the conventional cell.", "The remaining notes are on the crystal's structure and ground state.", "Without a U, the gap in r²SCAN+rVV10 of a compound with moments on an open d shell can be several times too narrow.", "r²SCAN+rVV10 can choose the wrong magnetic order, or give one to a crystal that really has none."], "values": {"refractive_index_at_long_wavelengths": 1.68, "electronic_permittivity": 2.81, "refractive_index_at_589_nm": 1.71, "refractive_index_at_589_nm_by_polarisation": {"along b": 1.63, "at 48° from c": 1.67, "at 20° from a": 1.81}, "birefringence_at_long_wavelengths": 0.167, "birefringence_at_589_nm": 0.179, "abbe_number": 30, "onset_of_direct_absorption_at_1_per_μm_eV": 4.13, "onset_above_band_gap_eV": 0.02, "onset_of_direct_absorption_at_10_per_μm_eV": 4.19, "direct_absorption_at_589_nm_per_μm": 0, "efficiency_of_an_ideal_solar_cell_0.5_μm_thick_by_direct_absorption_percent": 0.0}, "structure": {"cell": {"a": 9.562, "b": 14.054, "c": 6.977, "beta": 117.82}, "sites": [["Co", "4e", 0, 0.0191, 0.25], ["C", "4e", 0, 0.7175, 0.25], ["C", "8f", 0.1463, 0.3415, 0.8224], ["C", "8f", 0.2139, 0.4027, -0.0003], ["C", "8f", 0.2458, 0.3492, 0.7279], ["N", "8f", 0.1347, 0.0902, 0.1579], ["N", "8f", 0.1553, 0.0569, 0.9901], ["H", "8f", 0.0114, 0.2357, 0.8819], ["H", "8f", 0.1761, 0.4198, 0.1197], ["H", "8f", 0.2363, 0.3161, 0.5826]], "relaxed_in": "r²SCAN+rVV10", "starting_structure": "a measured one from the Crystallography Open Database"}, "ground_state": {"method": "r²SCAN+rVV10", "program": "dft", "energy_above_hull_meV_per_atom": 230, "magnetic_order": "antiferromagnetic"}, "notes_on_the_results": {"notes": ["Every transition is moved up by 1.99 eV, which makes the least direct gap 4.13 eV, as in HSE06. That is also its band gap, to within 0.02 eV.", "The transition across r²SCAN+rVV10's least direct gap, at a point near k = (0.65, 0, −0.43), is weak: its Kane energy 2|p|²/m is 0.06 eV, as a mean over polarisations. No transition at that point up to 3.0 eV higher has a mean Kane energy of 1 eV. But absorption is strong just above that gap, so the transition across the least direct gap doesn't describe the edge.", "Some polarisation reaches 1 per μm at 4.13 eV, and at 4.56 eV all of them do, a spread of 0.43 eV. The first polarisation lies at 14° from a and the last at 54° from c, 50° apart.", "Up to 11 eV, the mean ε₂, smoothed, has 5 peaks, of which the lowest in energy and the most prominent are 0.69 at 4.5 eV, 2.7 at 7.4 eV, 2.8 at 7.9 eV and 2.2 at 9.3 eV."]}, "run_times": {"this_property": ["HSE06 single point with band energies (36 atoms, 3×3×3 k-mesh, bands at 6 k-points, spin-polarised): 2.0 min on 16 vCPUs (AMD EPYC).", "r²SCAN+rVV10 single point with independent-particle optics, 2 runs (36 atoms, 96 k-points, spin-polarised): 81 s (1 k-point for the optics, 59 empty bands) and 52 min (105 empty bands) on 16 vCPUs (AMD EPYC).", "Together these used 15 vCPU-hours."]}}